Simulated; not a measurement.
{"formula": "CsTeSe3", "space_group": "P2_1/c", "property": "point defect", "of": {"defect": "S on Se's site", "site": ["Se", "4e", 0.1151, 0.5975, 0.4678]}, "method": {"name": "r²SCAN+rVV10 supercell at one k-point, searched from several starting structures in PBEsol, corrected for its size, and set against HSE06's band edges", "program": "VASP 6.6.1, with our DFT code for the band edges and the permittivity, and pydefect 0.10.1 for the correction", "known_error": "This sort of defect wasn't checked systematically, but donors' levels deeper than 0.1 eV were 0.4 eV from measured ones on average, and anion vacancies' 0.6 eV; formation energies were 0.5 eV off for Schottky and Frenkel pairs, nearly all in halides, and a like calculation of neutral oxygen vacancies was 0.8 eV off."}, "notes": ["Charges from +2 to −2 were calculated, in a supercell of 60 atoms whose images lie 10.1 Å apart. There, at one mean-value k-point, away from Γ, VASP relaxed 18 defect structures with PBEsol, and then, with r²SCAN+rVV10, the best at each charge that the defect held. A relaxation stops, often at its first step in the second functional, once it is predicted to gain under 4 meV more in the first or 8 meV in the second, and that gain is counted. One that runs out of steps may have up to 50 meV left. The size correction (after Kumagai and Oba) uses a static permittivity of 8 to 23 by axis. Of three sites it is on the one that is lowest at a charge of 0, by 0.04 and 0.06 eV in PBEsol. Its other charges were started only there, and on another site its levels may differ.", "The remaining notes are on the crystal's structure and ground state.", "Without spin–orbit coupling, a narrow gap in r²SCAN+rVV10 of a compound of Sb, Te, Hg or Tl can be too wide as well as too narrow."], "caution": "Some of these results are doubtful; see the notes after them.", "values": {"host_band_gap_eV": 1.3, "stable_charges": [0, -2], "further_charges_may_be_stable": true, "transition_levels": [{"charges": "0/-2", "above_valence_band_eV": 0.89, "below_conduction_band_eV": 0.41}], "formation_energy_with_fermi_level_at_valence_band_top_eV": {"+2": 1.0, "0": 0.05, "-2": 1.84}, "formation_energy_with_fermi_level_in_mid_gap_eV": 0.05, "growth_for_these_energies": {"favours_the_defect": "most", "chemical_potentials_from_elements_at_0_K_eV": {"S": 0.0, "Se": -0.01}, "in_equilibrium_with": ["solid CsTeS₃ (structure by analogy)"]}}, "structure": {"cell": {"a": 7.44, "b": 6.756, "c": 13.426, "beta": 95.66}, "sites": [["Cs", "4e", 0.1384, 0.1104, 0.3568], ["Te", "4e", 0.3762, 0.5663, 0.6246], ["Se", "4e", 0.1151, 0.5975, 0.4678], ["Se", "4e", 0.3469, 0.0059, 0.7095], ["Se", "4e", 0.4528, 0.1982, 0.5798]], "relaxed_in": "r²SCAN+rVV10", "starting_structure": "a calculated one from the Materials Project"}, "ground_state": {"method": "r²SCAN+rVV10", "program": "our DFT code", "energy_above_hull_meV_per_atom": 0, "magnetic_order": "none"}, "notes_on_the_results": {"notes": ["Aligned by the mean electrostatic potential, HSE06's valence-band top lies 0.18 eV below r²SCAN+rVV10's, and its conduction-band bottom 0.24 eV above r²SCAN+rVV10's, whose gap is 0.89 eV with the supercell's settings. These values leave out spin–orbit coupling, which narrows the ground state's gap by 0.02 eV. Unless it is said below, a deep level stays put while those edges move, so its depth changes by that edge's shift.", "The level (0/−2) is where those two charges cross, but the charge −1 may be stable between them, since its hole might trap itself in so polar a crystal, and no distortion that would trap it was calculated. The charge of 0 may not be stable at all, since the state at a charge of −1 may lie lower. No positive state was found to be stable in the gap (though the crossing (+2/0) lies only 0.47 eV inside the valence band).", "At a charge of 0, it has 1 Se at 2.24 Å and 1 Te at 2.61 Å, where Se had 1 Se at 2.39 Å and 1 Te at 2.73 Å. At a charge of −2, it has 1 Te at 2.41 Å, where Se had 1 Se at 2.39 Å and 1 Te at 2.73 Å (of which 1 Se is now 2.94 Å away).", "At a charge of −2 at least one starting structure didn't settle, or rearranged the whole cell, and is left out.", "These further numbers aren't settled. A state at a charge of −1 isn't counted, since a carrier might trap itself more deeply. If it is counted, then by r²SCAN+rVV10's own states, at +2, 0, −1 and −2, the metastable (−1/−2) lies 0.64 eV above the valence-band top.", "With the Fermi level less than 0.38 eV below the conduction-band bottom its energy is below zero, so it would form until it had pushed the Fermi level back.", "At a charge of +2, where it isn't stable, the last carriers may be the band's own, which only so small a cell holds near the defect. An electron that might trap itself beside it wasn't sought. Only the nearest neighbours are listed, so longer bonds may be left out."]}, "run_times": {"this_property": ["Our DFT code, r²SCAN single point (20 atoms, 18 k-points): 13 s on 4 vCPUs (Intel Xeon 6975P-C).", "Our DFT code, r²SCAN single point (20 atoms, 60 k-points): 12 s on 16 vCPUs (AMD EPYC).", "Our DFT code, r²SCAN single point with band energies, 4 runs (20 atoms): from 16 s (18 k-points, bands at 10 k-points) to 97 s (18 k-points, bands at 26 k-points) on 4 vCPUs, summing to 4.0 min.", "Our DFT code, HSE06 single point with band energies (20 atoms, 24 k-points, bands at 3 k-points): 6.1 min on 32 vCPUs (Intel Xeon).", "Our DFT code, r²SCAN DFPT Γ-point phonons, permittivity and Born charges with their ground state (20 atoms, 36 k-points, further k-points of its own for the field's response): 4.0 min on 16 vCPUs (AMD EPYC).", "pydefect, finite-size charge corrections, 18 runs: 2 to 10 s each on 4 vCPUs (AMD EPYC), summing to 54 s.", "Its runs, timed or not, include those on the perfect crystal, and any on an element, but not those behind its hull of competing phases."]}}